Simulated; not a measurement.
{"formula": "CdZnIn4O8", "space_group": "R3m", "property": "effective masses", "method": {"name": "r²SCAN without spin–orbit coupling or phonons, as the bare bands' conductivity masses, averaged over each edge's carriers at 300 K", "program": "The DFT code and BoltzTraP2 26.3.1"}, "notes": ["A carrier's mass is the harmonic mean over directions.", "The distance to the next band is the least at one k-point, among the states within 0.1 eV of the edge.", "The remaining notes are on the crystal's structure and ground state.", "The gap of an oxide of Zn, Cd, In or tetravalent Sn in r²SCAN is often half the real one."], "caution": "Some of these results are doubtful; see the notes after them.", "values": {"electron_mass_mₑ": 0.2, "electron_masses_by_direction_mₑ": {"in the ab plane": 0.2, "along c": 0.21}, "electron_density_of_states_mass_mₑ": 0.2, "effective_density_of_conduction_states_at_300_K_per_cm3": 2.2e+18, "conduction_bottom_at": "Γ", "distance_to_the_next_conduction_band_eV": 3.83, "hole_mass_mₑ": 3.9, "hole_masses_by_direction_mₑ": {"in the ab plane": 4.5, "along c": 3.0}, "hole_density_of_states_mass_mₑ": 9.8, "effective_density_of_valence_states_at_300_K_per_cm3": 7.7e+20, "valence_top_at": "Γ", "distance_to_the_next_valence_band_eV": 0.0}, "structure": {"cell": {"a": 6.459, "c": 15.419}, "sites": [["Cd", "3a", 0, 0, 0], ["Zn", "3a", 0, 0, 0.377], ["In", "3a", 0, 0, 0.7585], ["In", "9b", 0.1648, 0.8352, 0.2135], ["O", "3a", 0, 0, 0.1405], ["O", "3a", 0, 0, 0.6224], ["O", "9b", 0.1542, 0.8458, 0.4663], ["O", "9b", 0.1855, 0.8145, 0.9603]], "relaxed_in": "r²SCAN", "starting_structure": "a calculated one from the Alexandria database"}, "ground_state": {"method": "r²SCAN", "program": "dft", "energy_above_hull_meV_per_atom": 50, "magnetic_order": "none"}, "notes_on_the_results": {"notes": ["Two bands meet at the valence top, to within 5 meV.", "The gap of these bands, 0.98 eV, is well under HSE06's with spin–orbit coupling, 2.05, so a light band's mass is probably too light."], "on_the_method": {"known_error": "We have no test on bands as narrow as its holes', whose masses depend strongly on the functional, and whose real carriers often hop as small polarons."}}, "run_times": {"this_property": ["r²SCAN single point with band energies (14 atoms, 5×5×5 k-mesh, bands at 44 k-points): 34 s on 4 vCPUs (Intel Xeon).", "r²SCAN single point with band energies, 5 runs (14 atoms, 5×5×5 k-mesh): from 15 s (bands at 121 k-points) to 38 s (bands at 267 k-points) on 16 vCPUs (Intel Xeon), summing to 2.4 min.", "BoltzTraP2, band interpolation and Boltzmann transport (14 atoms, 7 bands, 653 irreducible k-points): 32 s on 4 vCPUs (AMD EPYC).", "Together these used 42 vCPU-minutes."]}}